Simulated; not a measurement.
{"formula": "Co5Zn", "space_group": "C2/m", "property": "plasma frequency and Fermi velocity", "method": {"name": "r²SCAN", "program": "The DFT code and BoltzTraP2 26.3.1", "known_error": "In our tests on 28 metals, its plasma frequencies missed the measured ones by 13% in the median and were mostly too high, most of all in the magnets Fe and FeSn, at 1.7 and 2.6 times the measured."}, "notes": ["BoltzTraP2 interpolated the bands from 861 irreducible k-points. The sums over the Fermi surface are at 300 K, without spin–orbit coupling. The plasma frequency is Drude's, unscreened. All electrons are taken to have one mean free path λ, which isn't calculated. Correlations that make electrons heavier are left out.", "These are the figures of the magnetic order that is given, and can change much with that order.", "The remaining notes are on the crystal's structure and ground state.", "r²SCAN puts the magnetic metals Cr, Fe and Co too low in energy beside many of their compounds, so one that has been made can seem unstable, most of all where that element is among its competing phases.", "r²SCAN can give a metal moments that are too large, or that the real one lacks, and can choose the wrong order."], "structure": {"cell": {"a": 10.595, "b": 2.544, "c": 5.138, "beta": 103.98}, "sites": [["Co", "2a", 0, 0, 0], ["Co", "4i", 0.3289, 0, 0.6699], ["Co", "4i", 0.3301, 0, 0.1591], ["Zn", "2c", 0, 0, 0.5]], "relaxed_in": "r²SCAN", "starting_structure": "a calculated one from the Alexandria database"}, "values": {"plasma_frequency_eV": 6.12, "rms_fermi_velocity_1e5_m_per_s": 5.2, "resistivity_times_mean_free_path_1e-16_ohm_m2": 9.49, "lowest_plasma_frequency_eV": 5.96, "highest_plasma_frequency_eV": 6.33, "resistivity_times_mean_free_path_along_best_axis_1e-16_ohm_m2": 7.96, "resistivity_times_mean_free_path_along_worst_axis_1e-16_ohm_m2": 11.8, "spin_polarisation_of_current_percent": 72}, "ground_state": {"method": "r²SCAN", "program": "dft", "energy_above_hull_meV_per_atom": 48, "magnetic_order": "ferromagnetic"}, "notes_on_the_results": {"notes": ["The plasma frequency is 6.33 eV along b, 6.05 at 10° from [10−1] and 5.96 at 29° from [101], with a root mean square of 6.12.", "The resistivity times λ is 7.96 × 10⁻¹⁶ Ω m² along b, 9.49 at 6° from c and 11.8 at 6° from the normal to the bc plane, with a harmonic mean of 9.49.", "The mean plasma frequency is 5.67 eV for the majority spin and 2.31 eV for the minority spin, which add in squares. In these sums the two spins have 0.14 and 0.46 states per eV and atom, with root-mean-square velocities of 10.1 and 2.23 × 10⁵ m/s. With one relaxation time, the current's spin polarisation is 72%, in favour of the majority spin."]}, "run_times": {"this_property": ["r²SCAN single point with band energies, 4 runs (6 atoms, 1,280 k-points, spin-polarised): from 18 s (bands at 430 k-points) to 23 s (bands at 320 k-points) on 16 vCPUs (AMD EPYC), summing to 82 s.", "BoltzTraP2, band interpolation and Boltzmann transport, 2 runs (6 atoms, 14 bands): 27 s (321 irreducible k-points) and 40 s (861 irreducible k-points) on 4 vCPUs (Intel Xeon).", "Together these used 26 vCPU-minutes."]}}